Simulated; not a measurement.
{"formula": "Li6BeZrF12", "space_group": "I4_1/amd", "property": "Bader charges", "method": {"name": "r²SCAN, with Bader's analysis of the density", "program": "our DFT code", "known_error": "In our tests on over 100 crystals, our DFT code's and VASP's mean charges of an element differed by 0.01 e in the median, and by about 0.3 e at most, in perchlorates, where our DFT code's match a calculation with all the electrons."}, "notes": ["Sites are numbered by element in the order of the structure's list, and are given only where an element's atoms differ by 0.05 e or more.", "A Bader charge is not an oxidation state: in a salt it's usually smaller, and in an alloy it also counts how the atoms share the space.", "Our own script averages the atoms' charges, and gives any maximum of the density on a bond between two like atoms of a non-metal or metalloid to those atoms.", "The remaining notes are on the crystal's structure and ground state.", "The gap of a halide in r²SCAN is typically 25 to 35% too narrow, by our tests."], "structure": {"origin_choice": 2, "cell": {"a": 6.542, "c": 18.397}, "sites": [["Li", "8e", 0, 0.25, 0.103], ["Li", "16f", 0.2352, 0, 0], ["Be", "4a", 0, 0.75, 0.125], ["Zr", "4b", 0, 0.25, 0.375], ["F", "16h", 0, 0.0197, 0.2901], ["F", "16h", 0, 0.0365, 0.5772], ["F", "16h", 0, 0.0572, 0.9255]], "relaxed_in": "r²SCAN", "starting_structure": "a measured one from the Crystallography Open Database"}, "values": {"mean_charges_e": {"Li": 0.92, "Be": 1.78, "Zr": 2.89, "F": -0.85}, "charges_of_unlike_sites_e": {"F1": -0.84, "F2": -0.8, "F3": -0.91}, "mean_basin_volumes_Å3": {"Li": 3.0, "Be": 1.3, "Zr": 9.3, "F": 14.0}}, "ground_state": {"method": "r²SCAN", "program": "our DFT code", "energy_above_hull_meV_per_atom": 10, "magnetic_order": "none"}, "run_times": {"this_property": ["Our DFT code, r²SCAN single point with Bader charges (40 atoms, 100 k-points): 9 s on 16 vCPUs (AMD EPYC)."]}}